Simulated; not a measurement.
{"formula": "LaCuMgTe3", "space_group": "P2_1/m", "property": "infrared spectrum", "method": {"name": "r²SCAN+rVV10, from the harmonic vibrations at Γ and the Born charges, with the response to a field in r²SCAN", "program": "dft", "known_error": "In our tests of r²SCAN on 200 measured infrared and Raman lines of 41 crystals, half of the frequencies were within 1.6% and nine in ten within 7%, soft ones worst, but no intensity was compared with a measurement."}, "notes": ["By symmetry, the optical modes are 12Ag + 6Bg, seen in Raman spectra alone; and 5Au + 10Bu, seen in infrared spectra alone.", "Only a few kinds of bond are examined in naming a mode's motion, so it may also stretch others.", "The lines are at their harmonic, transverse frequencies. Stability away from Γ wasn't calculated. Intensities are areas, averaged over directions and for a mole of the formula as it's written. A relative one has the largest as 100, and is null where symmetry forbids the line. Brackets give the direction of the field that is absorbed. Only the main shares of the kinetic energy are given.", "The values leave out spin–orbit coupling.", "The remaining notes are on the crystal's structure and ground state.", "r²SCAN+rVV10 puts Cu's and Ag's filled d levels too high, so such a compound's gap is typically 0.6 to 1.1 eV too narrow, and can close.", "With spin–orbit coupling a gap in r²SCAN+rVV10 is usually too narrow, so it needn't be nearer the real one than the gap without."], "values": {"infrared_active_lines": 15, "strongest_line_cm-1": 169, "its_intensity_km_per_mol": 434, "total_intensity_km_per_mol": 1755, "highest_polar_longitudinal_frequency_cm-1": 244, "lines": [{"frequency_cm-1": 42, "symmetry": "Bu (⊥ b)", "relative_intensity": 2, "raman_active": false, "kinetic_energy": "Te 63%, Cu 23%"}, {"frequency_cm-1": 47, "symmetry": "Ag", "relative_intensity": null, "raman_active": true, "kinetic_energy": "Te 53%, La 40%"}, {"frequency_cm-1": 49, "symmetry": "Bg", "relative_intensity": null, "raman_active": true, "kinetic_energy": "Te 54%, La 38%"}, {"frequency_cm-1": 57, "symmetry": "Ag", "relative_intensity": null, "raman_active": true, "kinetic_energy": "Te 54%, La 35%"}, {"frequency_cm-1": 58, "symmetry": "Au (∥ b)", "relative_intensity": 0, "raman_active": false, "kinetic_energy": "Te 61%, Cu 33%"}, {"frequency_cm-1": 74, "symmetry": "Ag", "relative_intensity": null, "raman_active": true, "kinetic_energy": "Te 82%"}, {"frequency_cm-1": 74, "symmetry": "Bu (⊥ b)", "relative_intensity": 0, "raman_active": false, "kinetic_energy": "Te 75%, Cu 15%"}, {"frequency_cm-1": 74, "symmetry": "Bg", "relative_intensity": null, "raman_active": true, "kinetic_energy": "Te 82%"}, {"frequency_cm-1": 89, "symmetry": "Ag", "relative_intensity": null, "raman_active": true, "kinetic_energy": "Te 70%, Cu 26%"}, {"frequency_cm-1": 90, "symmetry": "Bu (⊥ b)", "relative_intensity": 17, "raman_active": false, "kinetic_energy": "Te 49%, La 44%"}, {"frequency_cm-1": 92, "symmetry": "Au (∥ b)", "relative_intensity": 1, "raman_active": false, "kinetic_energy": "Te 91%"}, {"frequency_cm-1": 94, "symmetry": "Bg", "relative_intensity": null, "raman_active": true, "kinetic_energy": "Te 99%"}, {"frequency_cm-1": 101, "symmetry": "Au (∥ b)", "relative_intensity": 0, "raman_active": false, "kinetic_energy": "Te 35%, Cu 35%, La 26%", "motion": "stretches Cu–Te"}, {"frequency_cm-1": 106, "symmetry": "Au (∥ b)", "relative_intensity": 46, "raman_active": false, "kinetic_energy": "La 46%, Te 35%, Cu 15%"}, {"frequency_cm-1": 109, "symmetry": "Bu (⊥ b)", "relative_intensity": 14, "raman_active": false, "kinetic_energy": "Te 48%, Cu 45%", "motion": "stretches Cu–Te"}, {"frequency_cm-1": 109, "symmetry": "Bg", "relative_intensity": null, "raman_active": true, "kinetic_energy": "La 58%, Te 26%"}, {"frequency_cm-1": 116, "symmetry": "Ag", "relative_intensity": null, "raman_active": true, "kinetic_energy": "Te 51%, Cu 46%", "motion": "stretches Cu–Te"}, {"frequency_cm-1": 118, "symmetry": "Ag", "relative_intensity": null, "raman_active": true, "kinetic_energy": "Te 42%, La 31%, Cu 26%"}, {"frequency_cm-1": 124, "symmetry": "Bu (⊥ b)", "relative_intensity": 42, "raman_active": false, "kinetic_energy": "Te 63%, La 37%"}, {"frequency_cm-1": 127, "symmetry": "Ag", "relative_intensity": null, "raman_active": true, "kinetic_energy": "Te 81%, La 17%"}, {"frequency_cm-1": 131, "symmetry": "Bu (⊥ b)", "relative_intensity": 9, "raman_active": false, "kinetic_energy": "Te 63%, La 25%"}, {"frequency_cm-1": 137, "symmetry": "Ag", "relative_intensity": null, "raman_active": true, "kinetic_energy": "Te 51%, Cu 28%, La 20%", "motion": "stretches Cu–Te"}, {"frequency_cm-1": 137, "symmetry": "Bu (⊥ b)", "relative_intensity": 36, "raman_active": false, "kinetic_energy": "Te 63%, Cu 17%, La 16%"}, {"frequency_cm-1": 140, "symmetry": "Ag", "relative_intensity": null, "raman_active": true, "kinetic_energy": "Te 71%, La 27%"}, {"frequency_cm-1": 153, "symmetry": "Bg", "relative_intensity": null, "raman_active": true, "kinetic_energy": "Cu 78%, Te 20%", "motion": "stretches Cu–Te"}, {"frequency_cm-1": 160, "symmetry": "Ag", "relative_intensity": null, "raman_active": true, "kinetic_energy": "Cu 61%, Te 32%", "motion": "stretches Cu–Te"}, {"frequency_cm-1": 169, "symmetry": "Au (∥ b)", "relative_intensity": 100, "raman_active": false, "kinetic_energy": "Mg 83%, Te 15%"}, {"frequency_cm-1": 171, "symmetry": "Bu (⊥ b)", "relative_intensity": 8, "raman_active": false, "kinetic_energy": "Cu 59%, Te 37%", "motion": "stretches Cu–Te"}, {"frequency_cm-1": 172, "symmetry": "Bg", "relative_intensity": null, "raman_active": true, "kinetic_energy": "Mg 79%, Te 19%"}, {"frequency_cm-1": 191, "symmetry": "Ag", "relative_intensity": null, "raman_active": true, "kinetic_energy": "Mg 89%"}, {"frequency_cm-1": 195, "symmetry": "Bu (⊥ b)", "relative_intensity": 71, "raman_active": false, "kinetic_energy": "Mg 88%"}, {"frequency_cm-1": 224, "symmetry": "Bu (⊥ b)", "relative_intensity": 54, "raman_active": false, "kinetic_energy": "Mg 90%"}, {"frequency_cm-1": 227, "symmetry": "Ag", "relative_intensity": null, "raman_active": true, "kinetic_energy": "Mg 92%"}]}, "structure": {"cell": {"a": 8.638, "b": 4.252, "c": 9.331, "beta": 102.18}, "sites": [["La", "2e", 0.1776, 0.25, 0.2485], ["Cu", "2e", 0.0659, 0.25, 0.569], ["Mg", "2e", 0.6574, 0.25, 0.1527], ["Te", "2e", 0.1039, 0.25, 0.8621], ["Te", "2e", 0.5749, 0.25, 0.8388], ["Te", "2e", 0.7589, 0.25, 0.4748]], "relaxed_in": "r²SCAN+rVV10", "starting_structure": "a calculated one from the Alexandria database"}, "ground_state": {"method": "r²SCAN+rVV10", "program": "dft", "energy_above_hull_meV_per_atom": 29, "magnetic_order": "none"}, "notes_on_the_results": {"notes": ["The Born charges, as means over directions and each element's atoms, are 4.21 for La, 0.61 for Cu, 2.70 for Mg and −2.51 for Te. A line's dipole needn't follow from the mean Born charges, since their principal values run from 3.10 to 5.01 for La, from 0.34 to 0.90 for Cu and from −3.46 to −1.28 for Te."]}, "run_times": {"this_property": ["r²SCAN+rVV10 finite-difference Γ-point phonons with their ground state (12 atoms, 120 k-points): 4.3 min on 16 vCPUs (Intel Xeon).", "r²SCAN DFPT permittivity and Born charges with their ground state (12 atoms, 120 k-points, further k-points of its own for the field's response): 2.9 min on 16 vCPUs (Intel Xeon).", "Together these used 1.9 vCPU-hours."]}}